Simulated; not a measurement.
{"material": "amorphous SiO₂/largely crystalline HfO₂ with an oxide layer of 50% Nb and 50% Sn", "family": "dipole layers between amorphous silica and largely crystalline hafnia", "design": {"dopant": "Sn", "codopant": "Nb", "share": 50}, "added_cations_1e14_per_cm2": {"Nb": 3.63, "Sn": 3.63}, "method": "Learned potentials made this structure. NEP89 quenched the two films, and PET-MAD relaxed them, and then, with every mass set to 25 u, melted the middle of the stack at 5000 K, held it at 3200 K for 4.5 ps, cooled it to 1400 K in 9 ps and then to 100 K, and relaxed it. r²SCAN at 500 eV (PAW, Γ point, dipole correction) then relaxed it for up to 12 steps, towards 0.12 eV/Å. Atoms tagged 0 stayed where the potentials put them, and those tagged 2 moved as one body. The undoped stacks' and crystalline oxides' values were calculated beforehand in the DFT code, with the same PAW files. A threshold shift is the vacuum step of a blank, which is the same stack with a layer of HfO₂, less this stack's.", "check_against_measurements": "This method missed its check: for six elements, differences between mean shifts were 0.32 V off, where 0.25 was allowed and predicting no change gives 0.44. That supports a large change's direction, and not its size. The other quantities are unchecked. No measured shift was compared for Nb. No measured shift was compared for Sn.", "limits": "There is no silicon channel, gate metal or fixed charge, and the layer was put at the interface by hand. The potentials have no explicit long-range electrostatics. PET-MAD's energies favour large dipoles more than r²SCAN's do, so it probably exaggerates differences between layers. The slab's free faces can set its gap. The melt's height is fixed by an assumed volume for each oxide, which the added thickness mostly repeats.", "note": "This is one small glass. Its step scatters from glass to glass by 0.6 to 1.2 V, depending on the layer, so only the mean of many is a prediction. A state's shares are as the DFT code divides it among the atoms, and another division would give other shares.", "zero_of_the_shifts": "The blank only adds HfO₂ to HfO₂, which should shift nothing, yet its vacuum step lies 0.26 ± 0.05 V from that of the stack with no layer, for an unknown cause. So the zero of these shifts is unsure by about that much, and those from the blank were mostly more negative than the measured ones. This layer's mean shift is negative from the blank and positive from the stack with no layer, so the calculation doesn't show which way it moves a threshold.", "threshold_shift_of_all_cells_V": {"mean": -0.095, "standard_error": 0.073, "cells": 119, "mean_from_the_stack_with_no_layer": 0.182}, "r2SCAN": {"vacuum_step_hafnia_less_silica_eV": -0.222, "slab_gap_eV": 2.192, "highest_filled_state_shares": {"O": 0.95, "Si": 0.0, "Hf": 0.05, "Sn": 0.0, "Nb": 0.0}, "lowest_empty_state_shares": {"O": 0.5, "Si": 0.03, "Hf": 0.02, "Sn": 0.31, "Nb": 0.13}, "threshold_shift_V": -1.055, "largest_force_left_eV_per_angstrom": 1.095, "dopants": {"Nb": {"effective_coordination_number": 4.08, "oxygen_bond_angstrom": 1.891, "share_of_its_oxygens_on_Si": 0.12, "share_of_its_oxygens_on_Hf": 0.71}, "Sn": {"effective_coordination_number": 4.87, "oxygen_bond_angstrom": 2.01, "share_of_its_oxygens_on_Si": 0.5, "share_of_its_oxygens_on_Hf": 0.33}}, "Si_O_Si_bridges": 42, "oxygens_on_one_Si": 13, "O_O_bonds": 0}, "structure_from_the_learned_potentials": {"cell_angstrom": [10.5, 10.5, 30.0], "elements": "O O O O O O Si O Si Si Si O O O O O Si Si Si O O O O O O Si Si Si O O O Si O O O O Si O O O O Si O O O O Si Si O O Si Si O O Si O O O O O Si Si Si Si O O O Si O O O Si O O Hf O O Hf Hf Hf O O O Hf O O O O Hf O O O Hf O O Hf O O O O Hf O Hf O O Hf O O O O O O Hf Hf Hf O Hf Hf O O O Hf Hf O Hf O O O Hf O Hf O O O O O O O O Hf Hf O O Hf Sn O Nb Nb O O O Sn Sn O O O O O O O Nb O O Nb O O O O O Sn", "tags": "01000110010010111010110110011101111010000110111101110000110000011010101022221112112112212212212122211122122221112211111112221112121121212122221111111111111111111111111111", "positions_angstrom": [[2.609, 7.785, 8.424], [9.451, 8.534, 16.369], [5.663, 5.964, 8.641], [4.306, 8.141, 6.475], [8.296, 1.01, 6.312], [6.909, 10.0, 10.213], [7.968, 10.008, 11.417], [8.242, 5.737, 7.636], [5.286, 4.387, 8.574], [10.243, 4.904, 11.878], [10.488, 8.053, 6.589], [6.395, 3.799, 7.565], [8.895, 4.494, 15.369], [2.153, 3.563, 5.855], [5.104, 3.834, 10.067], [1.094, 9.675, 9.765], [3.69, 3.982, 10.883], [8.825, 5.439, 6.149], [1.302, 8.123, 9.318], [3.838, 4.085, 7.912], [4.724, 1.043, 10.329], [3.593, 5.558, 11.319], [0.274, 1.742, 6.145], [6.773, 0.062, 15.267], [2.956, 7.187, 13.195], [6.728, 1.001, 6.642], [0.624, 3.317, 6.39], [4.1, 8.434, 13.448], [7.684, 6.872, 9.932], [9.392, 0.12, 10.907], [6.477, 1.127, 8.27], [5.728, 0.231, 9.399], [9.426, 3.908, 12.832], [7.369, 0.377, 12.631], [7.684, 2.4, 14.214], [6.797, 8.0, 7.659], [0.91, 3.363, 9.529], [1.538, 8.068, 6.071], [9.853, 0.628, 8.34], [2.889, 5.972, 6.4], [6.051, 10.086, 6.218], [2.317, 6.383, 11.854], [0.81, 1.799, 9.995], [4.785, 4.361, 5.495], [1.785, 7.905, 17.026], [2.389, 3.795, 9.931], [6.798, 1.064, 13.996], [0.023, 0.404, 9.781], [9.567, 6.902, 5.851], [10.361, 4.212, 10.412], [0.339, 1.735, 16.118], [8.033, 6.896, 11.504], [9.976, 4.324, 5.82], [4.895, 9.647, 8.54], [7.15, 6.618, 8.453], [6.222, 2.207, 5.658], [1.222, 5.338, 12.442], [1.586, 7.301, 10.71], [7.487, 4.775, 5.386], [0.604, 3.731, 7.944], [3.409, 4.463, 6.378], [5.507, 8.925, 7.221], [6.265, 3.812, 5.944], [9.054, 3.305, 14.301], [2.501, 0.885, 13.488], [0.049, 7.833, 8.241], [0.257, 0.13, 15.717], [2.859, 7.511, 6.84], [9.52, 6.317, 11.661], [9.984, 9.557, 6.24], [1.928, 2.148, 16.272], [9.77, 0.587, 6.733], [8.875, 3.646, 22.6], [1.882, 8.897, 22.607], [7.126, 10.31, 23.085], [3.626, 1.251, 24.614], [0.191, 5.11, 20.948], [0.449, 9.515, 17.394], [1.803, 4.524, 19.977], [5.377, 2.398, 24.188], [8.928, 6.394, 17.911], [0.875, 8.22, 14.426], [3.631, 8.942, 24.565], [10.009, 4.935, 17.007], [7.02, 10.064, 20.928], [1.879, 6.175, 22.797], [7.128, 6.501, 24.609], [10.284, 7.691, 20.41], [7.127, 5.06, 23.084], [1.878, 3.647, 22.602], [1.4, 2.565, 19.685], [5.38, 3.644, 22.601], [3.627, 10.31, 23.088], [0.85, 5.684, 15.583], [8.877, 8.895, 22.603], [9.881, 2.311, 19.024], [0.129, 6.501, 24.611], [5.376, 0.923, 22.799], [7.128, 1.252, 24.61], [6.161, 2.82, 17.143], [4.802, 4.351, 16.642], [4.009, 0.68, 16.554], [8.876, 2.398, 24.185], [3.629, 3.693, 24.559], [9.278, 4.189, 18.996], [1.88, 7.646, 24.189], [1.878, 0.925, 22.799], [0.127, 1.253, 24.612], [3.629, 6.499, 24.61], [8.034, 1.608, 19.245], [2.34, 7.042, 19.595], [4.958, 7.441, 19.964], [0.128, 10.312, 23.088], [3.628, 5.06, 23.083], [9.051, 6.018, 20.005], [7.776, 7.743, 19.66], [2.75, 1.51, 18.245], [5.413, 5.473, 20.328], [7.321, 5.436, 20.934], [5.196, 1.348, 13.706], [3.564, 6.189, 16.382], [5.378, 7.647, 24.185], [1.878, 2.398, 24.187], [0.127, 8.943, 24.563], [5.312, 9.42, 20.007], [3.587, 4.941, 20.92], [3.766, 8.86, 14.997], [8.878, 0.922, 22.797], [1.686, 8.824, 20.517], [5.376, 8.895, 22.6], [7.928, 8.236, 17.626], [8.516, 7.177, 14.461], [5.378, 6.172, 22.795], [0.154, 10.212, 20.964], [7.125, 8.944, 24.56], [1.21, 5.032, 18.186], [7.128, 3.694, 24.561], [9.298, 9.621, 18.56], [0.125, 3.694, 24.558], [0.127, 5.062, 23.084], [8.878, 7.647, 24.188], [8.878, 6.174, 22.797], [4.215, 8.752, 17.912], [8.889, 9.247, 20.501], [9.508, 9.152, 14.362], [3.544, 9.754, 20.943], [3.552, 7.078, 18.164], [1.956, 7.075, 15.318], [0.576, 1.042, 17.869], [6.194, 5.27, 15.461], [4.017, 9.439, 12.211], [5.309, 9.583, 16.323], [3.928, 0.947, 12.107], [6.479, 9.734, 18.103], [4.678, 0.907, 19.202], [9.919, 2.826, 17.051], [3.946, 3.611, 15.092], [8.15, 8.477, 11.895], [3.638, 2.934, 12.07], [5.923, 3.511, 19.796], [6.819, 6.621, 14.36], [1.938, 9.826, 18.836], [10.306, 2.341, 14.677], [6.218, 2.058, 18.808], [5.593, 7.864, 13.567], [6.495, 7.903, 16.179], [7.063, 6.049, 12.479], [4.897, 5.613, 18.363], [3.607, 3.229, 18.068], [3.417, 1.771, 14.945]]}, "structure_after_r2SCAN": {"cell_angstrom": [10.5, 10.5, 30.0], "elements": "O O O O O O Si O Si Si Si O O O O O Si Si Si O O O O O O Si Si Si O O O Si O O O O Si O O O O Si O O O O Si Si O O Si Si O O Si O O O O O Si Si Si Si O O O Si O O O Si O O Hf O O Hf Hf Hf O O O Hf O O O O Hf O O O Hf O O Hf O O O O Hf O Hf O O Hf O O O O O O Hf Hf Hf O Hf Hf O O O Hf Hf O Hf O O O Hf O Hf O O O O O O O O Hf Hf O O Hf Sn O Nb Nb O O O Sn Sn O O O O O O O Nb O O Nb O O O O O Sn", "tags": "01000110010010111010110110011101111010000110111101110000110000011010101022221112112112212212212122211122122221112211111112221112121121212122221111111111111111111111111111", "positions_angstrom": [[2.609, 7.785, 8.424], [8.977, 8.704, 16.303], [5.663, 5.964, 8.641], [4.306, 8.141, 6.475], [8.296, 1.01, 6.312], [6.681, 10.476, 10.583], [8.018, 10.176, 11.413], [8.242, 5.737, 7.636], [5.286, 4.387, 8.574], [10.113, 4.954, 11.788], [10.488, 8.053, 6.589], [6.395, 3.799, 7.565], [8.417, 4.888, 15.142], [2.153, 3.563, 5.855], [5.071, 3.928, 10.1], [1.066, 9.685, 9.778], [3.662, 4.115, 10.916], [8.825, 5.439, 6.149], [1.285, 8.135, 9.294], [3.838, 4.085, 7.912], [4.409, 1.151, 10.085], [3.524, 5.664, 11.442], [0.274, 1.742, 6.145], [6.679, 0.218, 15.278], [2.52, 7.4, 13.127], [6.728, 1.001, 6.642], [0.624, 3.317, 6.39], [3.677, 8.641, 13.24], [7.698, 6.906, 9.897], [9.376, 0.337, 10.864], [6.477, 1.127, 8.27], [5.6, 0.347, 9.392], [9.102, 4.062, 12.645], [7.878, 0.199, 13.032], [7.405, 2.604, 14.049], [6.797, 8.0, 7.659], [0.914, 3.42, 9.522], [1.538, 8.068, 6.071], [9.853, 0.628, 8.34], [2.889, 5.972, 6.4], [6.051, 10.086, 6.218], [2.144, 6.396, 11.838], [0.9, 1.839, 9.963], [4.785, 4.361, 5.495], [1.168, 8.348, 16.774], [2.35, 3.961, 9.963], [6.716, 1.157, 13.967], [0.069, 0.468, 9.757], [9.567, 6.902, 5.851], [10.283, 4.222, 10.354], [-0.202, 2.054, 16.024], [8.016, 7.018, 11.458], [9.976, 4.324, 5.82], [4.895, 9.647, 8.54], [7.15, 6.618, 8.453], [6.222, 2.207, 5.658], [1.093, 5.295, 12.403], [1.461, 7.241, 10.636], [7.487, 4.775, 5.386], [0.604, 3.731, 7.944], [3.409, 4.463, 6.378], [5.507, 8.925, 7.221], [6.265, 3.812, 5.944], [8.69, 3.64, 14.158], [2.288, 1.049, 13.265], [0.049, 7.833, 8.241], [-0.681, 0.471, 15.553], [2.859, 7.511, 6.84], [9.484, 6.421, 11.658], [9.984, 9.557, 6.24], [1.464, 2.045, 16.118], [9.77, 0.587, 6.733], [8.299, 4.19, 22.396], [1.306, 9.441, 22.403], [6.55, 10.854, 22.882], [3.05, 1.795, 24.41], [-0.34, 5.641, 20.782], [-0.179, 9.883, 17.319], [1.214, 4.914, 19.857], [4.801, 2.942, 23.984], [8.296, 6.683, 17.803], [0.338, 8.777, 14.137], [3.055, 9.486, 24.362], [9.528, 5.356, 16.874], [6.473, 10.575, 20.717], [1.303, 6.719, 22.594], [6.552, 7.045, 24.406], [9.74, 8.191, 20.19], [6.551, 5.604, 22.88], [1.302, 4.191, 22.399], [0.928, 2.949, 19.397], [4.804, 4.188, 22.398], [3.051, 10.854, 22.885], [0.224, 6.185, 15.364], [8.301, 9.438, 22.4], [9.303, 2.677, 18.872], [-0.447, 7.045, 24.408], [4.8, 1.467, 22.596], [6.552, 1.796, 24.406], [5.694, 3.406, 16.855], [4.187, 4.766, 16.379], [3.856, 1.07, 16.278], [8.3, 2.942, 23.981], [3.053, 4.236, 24.356], [8.884, 4.575, 18.906], [1.304, 8.19, 23.986], [1.302, 1.468, 22.595], [-0.449, 1.796, 24.408], [3.053, 7.043, 24.406], [7.394, 2.094, 18.853], [1.757, 7.608, 19.406], [4.378, 7.867, 19.683], [-0.448, 10.855, 22.884], [3.052, 5.604, 22.88], [8.486, 6.437, 19.901], [7.222, 8.146, 19.559], [2.257, 1.821, 18.142], [4.827, 5.892, 20.115], [6.731, 5.856, 20.723], [5.229, 1.19, 13.365], [2.932, 6.596, 16.099], [4.802, 8.191, 23.982], [1.302, 2.941, 23.984], [-0.449, 9.487, 24.359], [4.774, 9.847, 19.907], [2.978, 5.435, 20.683], [3.416, 9.207, 14.734], [8.301, 1.466, 22.594], [1.12, 9.322, 20.35], [4.8, 9.439, 22.397], [7.358, 8.534, 17.537], [8.031, 7.838, 14.159], [4.802, 6.716, 22.591], [-0.448, 10.762, 20.698], [6.549, 9.487, 24.356], [0.768, 5.517, 18.016], [6.552, 4.238, 24.358], [8.623, 10.016, 18.36], [-0.451, 4.238, 24.355], [-0.449, 5.606, 22.881], [8.302, 8.191, 23.985], [8.302, 6.718, 22.594], [3.571, 9.08, 17.51], [8.313, 9.705, 20.346], [8.997, 9.46, 14.431], [2.963, 10.248, 20.733], [2.948, 7.471, 17.983], [1.397, 7.507, 15.112], [-0.137, 1.377, 17.66], [5.613, 5.571, 15.131], [3.603, 9.56, 11.942], [4.894, 9.852, 16.125], [3.777, 1.059, 11.939], [5.869, 9.929, 17.965], [4.148, 1.261, 18.974], [9.53, 3.302, 16.913], [3.312, 3.912, 14.863], [8.219, 8.625, 11.652], [3.627, 3.041, 12.082], [5.308, 3.945, 19.564], [6.397, 6.902, 14.161], [1.397, 10.292, 18.607], [9.996, 2.766, 14.577], [5.579, 2.564, 18.479], [5.141, 7.97, 13.287], [6.036, 8.137, 15.957], [6.938, 6.257, 12.386], [4.273, 5.986, 18.124], [3.206, 3.462, 17.731], [2.988, 2.031, 14.763]]}, "run_times": ["melt and quench of 2 cells with the learned potential PET-MAD, 64 runs (170 atoms): 2,131 to 8,545 s each on 4 vCPUs (AMD EPYC, Intel Xeon).", "r²SCAN relaxation, 128 runs (170 atoms): 104 to 881 s each on 16 vCPUs (AMD EPYC, Intel Xeon).", "HSE06 single point, 3 runs (170 atoms): 659 to 1,040 s each on 16 vCPUs (AMD EPYC, Intel Xeon)."]}